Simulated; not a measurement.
{"formula": "Li2IrF6", "space_group": "P4_2/mnm", "property": "Mössbauer parameters", "of": {"nucleus": "193Ir"}, "method": {"name": "r²SCAN", "program": "dft", "known_error": "These runs use the DFT code's usual PAW data, as the ground state did."}, "notes": ["The hyperfine field rests on the calculated magnetic order, leaves out its orbital and dipolar parts, which can be as large, and isn't given as a value. It has hardly been tested at this nucleus, and may be several times off.", "Spin–orbit coupling is left out, which can move the gradients at and beside Ir. In our tests it moved some heavy elements' by next to nothing, and Bi's in Bi₂Se₃ by over half.", "The gradients are those of the magnetic state, whose order, uneven filling of the orbitals or slight distortion can give a site a gradient or an asymmetry that the structure's symmetry forbids.", "The gradient at Ir depends on how its open d shell is filled, which spin–orbit coupling, left out here, can change. In our tests on four salts of Fe with nearly degenerate d orbitals, the splittings were mostly 1.6 to 3 times too large.", "The remaining notes are on the crystal's structure and ground state.", "The magnetic orders were compared without spin–orbit coupling, which is strong on Ir, and can change which is lowest.", "r²SCAN can choose the wrong magnetic order, or give one to a crystal that really has none."], "caution": "The crystal's structure or ground state is in some doubt; see the notes after the results.", "values": {"sites": {"Ir": {"isomer_shift_mm_per_s": -1.63, "quadrupole_splitting_mm_per_s": -6.58, "Vzz_1e21_V_per_m2": -42.5, "asymmetry": 0.14, "Vzz_axis": "along c", "contact_hyperfine_field_T": null}}}, "structure": {"cell": {"a": 4.616, "c": 9.155}, "sites": [["Li", "4e", 0, 0, 0.3335], ["Ir", "2a", 0, 0, 0], ["F", "4f", 0.2951, 0.2951, 0], ["F", "8j", 0.3044, 0.3044, 0.338]], "relaxed_in": "r²SCAN", "starting_structure": "a calculated one from the Alexandria database"}, "ground_state": {"method": "r²SCAN", "program": "dft", "energy_above_hull_meV_per_atom": 0, "magnetic_order": "ferromagnetic", "kind_of_order_is_decided_in_this_method": false}, "notes_on_the_results": {"notes": ["The parameters are for atoms at rest. Velocities are for the γ ray of 73 keV. The splitting has the sign of eQVzz, for the ground level's tabulated quadrupole moment Q of +751 mb (Stone, IAEA, INDC(NDS)-0833, 2021).", "At Ir the calculation gives a contact hyperfine field of −38.2 T, counted as positive along the crystal's net spin moment.", "By Löwdin's projections in the DFT code, Ir's d orbitals hold 6.70 electrons, and dxy + dx²−y² − (dxz + dyz)/2 − dz² is −0.43, with z along the axis of Vzz. These counts move charge from anions to cations, so they compare only between sites with like neighbours, and to about 0.03 electron. A positive imbalance makes Vzz more positive, but uneven p orbitals, which aren't counted, often outweigh it.", "The isomer shift is against Ir metal, from the density at the nucleus by a straight line that is fitted to the measured shifts of 7 sites. So few sites make the known error itself unsure, and five of them are complex ions, which we calculated in salts of our own choice.", "The remaining notes are on the crystal's structure and ground state.", "The magnetic order is undecided, since the lowest states are too close to rank with confidence.", "Without a U, the gap in r²SCAN of a compound with moments on an open d shell can be several times too narrow.", "We don't give the band gap with spin–orbit coupling, which is in doubt."]}, "run_times": {"this_property": ["r²SCAN single point with electric field gradients (18 atoms, 192 k-points, spin-polarised): 66 s on 4 vCPUs (Intel Xeon).", "r²SCAN single point (18 atoms, 192 k-points, spin-polarised): 67 s on 4 vCPUs (Intel Xeon).", "Together these used 8.9 vCPU-minutes."]}}